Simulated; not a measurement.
{"formula": "C9H8N2O", "space_group": "P-1", "property": "orbital make-up of the electronic states", "method": {"name": "r²SCAN+rVV10, with Löwdin's projections of the states", "program": "our DFT code", "known_error": "In our tests on 61 crystals, our DFT code and VASP agreed within 0.05 eV on a centre and 1 point on a share nine times in ten, but another choice of orbitals often changes a share by 10 to 60% of itself, and typically moves a centre by 0.1 eV, or by 0.3 for an early metal's d and 0.7 for a metal's p."}, "notes": ["Our DFT code projects the states on free atoms' orbitals, made orthogonal by Löwdin's method, and our own script averages over energy, so counts and shares are approximate.", "A shell's centre is the mean energy of the middle 80% of its filled states, over all its element's atoms, and its marks are the means around their 10% and 90% points. Its count includes its share of the bonds, so a formally empty shell has one too.", "What a shell has below the lowest energy that is counted, as in the 2s bands of N, O and F, is left out, so its count can be short.", "Energies are from the valence-band top, and states are counted down to −12 eV. A shell may have gaps between its marks, so its centre is a mean and needn't be a level. Weight in a distant band can pull a mark far out, and the centre too.", "The shares of the highest filled and the lowest empty state are means over any states that are degenerate with them. Those within 0.3 eV can differ, since a flatter band nearby can outweigh that state.", "The rest of the states lies in shells that aren't named, such as most elements' outer s, or in no orbital, as between the atoms.", "The remaining notes are on the crystal's structure and ground state.", "In a crystal of molecules, the gap in r²SCAN+rVV10 was typically 35 to 45% narrower than by G₀W₀ in our tests."], "structure": {"cell": {"a": 5.504, "b": 6.929, "c": 10.215, "alpha": 95.79, "beta": 94.74, "gamma": 110.02}, "sites": [["C", "2i", 0.0282, 0.2447, 0.3365], ["C", "2i", 0.0222, 0.6581, 0.7819], ["C", "2i", 0.184, 0.5292, 0.7707], ["C", "2i", 0.3414, 0.8612, 0.3265], ["C", "2i", 0.3744, 0.3122, 0.8241], ["C", "2i", 0.374, 0.9035, 0.1956], ["C", "2i", 0.4078, 0.357, 0.6927], ["C", "2i", 0.448, 0.7313, 0.384], ["C", "2i", 0.4834, 0.1819, 0.882], ["H", "2i", 0.0163, 0.3325, 0.4288], ["H", "2i", 0.1187, 0.9113, 0.6724], ["H", "2i", 0.2202, 0.2323, 0.3371], ["H", "2i", 0.1574, 0.4183, 0.9592], ["H", "2i", 0.2254, 0.9292, 0.3829], ["H", "2i", 0.2813, 1.0034, 0.1546], ["H", "2i", 0.4156, 0.6931, 0.4831], ["H", "2i", 0.4601, 0.1521, 0.9831], ["O", "2i", 0.0681, 0.3172, 0.1142], ["N", "2i", 0.2322, 0.4255, 0.8708], ["N", "2i", 0.2877, 0.4931, 0.6627]], "relaxed_in": "r²SCAN+rVV10", "starting_structure": "a measured one from the Crystallography Open Database"}, "values": {"filled_shells": {"C 2p": {"electrons_per_atom": 2.7, "centre_eV": -4.82, "lower_mark_eV": -9.4, "upper_mark_eV": -0.8}, "H 1s": {"electrons_per_atom": 0.7, "centre_eV": -5.61, "lower_mark_eV": -10.0, "upper_mark_eV": -3.3}, "O 2p": {"electrons_per_atom": 4.6, "centre_eV": -3.66, "lower_mark_eV": -7.2, "upper_mark_eV": -0.9}, "N 2p": {"electrons_per_atom": 3.6, "centre_eV": -4.74, "lower_mark_eV": -10.0, "upper_mark_eV": -0.9}}, "shares_within_0.3_eV_of_the_valence_band_top_percent": {"C 2p": 76, "N 2p": 21, "O 2p": 3, "the rest": 1}, "shares_within_0.3_eV_of_the_conduction_band_bottom_percent": {"C 2p": 55, "O 2p": 19, "N 2p": 19, "H 1s": 4, "the rest": 3}, "shares_of_the_highest_filled_state_percent": {"C 2p": 68, "N 2p": 31, "the rest": 1}, "shares_of_the_lowest_empty_state_percent": {"C 2p": 55, "O 2p": 20, "N 2p": 19, "H 1s": 4, "the rest": 3}}, "ground_state": {"method": "r²SCAN+rVV10", "program": "our DFT code", "energy_above_hull_meV_per_atom": 180, "magnetic_order": "none"}, "notes_on_the_results": {"notes": ["The remaining notes are on the crystal's structure and ground state.", "Its volume ends 8% smaller than in the measured structure from which it began. The calculation leaves out thermal and zero-point expansion."]}, "run_times": {"this_property": ["Our DFT code, r²SCAN+rVV10 single point with density of states (40 atoms, 60 k-points, 594-point k-mesh for the density of states): 83 s on 16 vCPUs (AMD EPYC)."]}}